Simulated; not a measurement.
{"formula": "Mg3Si4O10(O2)", "space_group": "Cc", "property": "dielectric response", "method": {"name": "r²SCAN perturbation theory for the field, and r²SCAN+rVV10 finite displacements for the vibrations, at 0 K", "program": "dft", "known_error": "In our tests against measurements, in r²SCAN, electronic permittivities of main-group and closed-shell compounds were typically 4% too high (65 crystals), and static ones under 20 were 4% off (85, mostly measured at room temperature)."}, "notes": ["The indices and the reflectance, at normal incidence, hold well below the gap and above the vibrations, and the polarisability is by Clausius and Mossotti's relation. A single permittivity is a mean over directions, and the single index and the reflectance follow from the mean electronic permittivity. The principal indices are listed lowest first, and the birefringence is their spread.", "Tensors have x along a and y in the plane of a and b, and a Born tensor is that of the atom at its site's listed position, with a row for each direction of the field. An element's sites are numbered in the structure's order.", "The listed frequencies are harmonic, at Γ and transverse, with each degenerate set given once. Stability away from Γ wasn't calculated.", "The static permittivity is for a cell that keeps its shape, so it leaves out any part from a piezoelectric strain.", "The remaining notes are on the crystal's structure and ground state.", "The gap in r²SCAN+rVV10 is typically 20 to 30% too narrow, by our tests."], "caution": "Some of these results are doubtful; see the notes after them.", "structure": {"cell": {"a": 5.391, "b": 9.093, "c": 18.757, "beta": 96.66}, "sites": [["Mg", "4a", 0, 0.0072, 0], ["Mg", "4a", 0.0324, 0.3366, 0.4999], ["Mg", "4a", 0.0645, 0.3197, 0.9993], ["Si", "4a", 0.2662, 0.4951, 0.6488], ["Si", "4a", 0.2667, 0.1689, 0.1485], ["Si", "4a", 0.2973, 0.3421, 0.3508], ["Si", "4a", 0.2989, 0.3219, 0.8509], ["O", "4a", 0.029, 0.2681, 0.3228], ["O", "4a", 0.0308, 0.2465, 0.8239], ["O", "4a", 0.2314, 0.4937, 0.5611], ["O", "4a", 0.2348, 0.1715, 0.061], ["O", "4a", 0.2647, 0.3371, 0.1776], ["O", "4a", 0.2527, 0.1322, 0.5338], ["O", "4a", 0.3124, 0.0405, 0.4657], ["O", "4a", 0.2999, 0.4896, 0.8219], ["O", "4a", 0.3286, 0.3446, 0.4383], ["O", "4a", 0.3342, 0.3207, 0.9386], ["O", "4a", 0.5341, 0.4194, 0.6762], ["O", "4a", 0.5352, 0.0952, 0.1762]], "relaxed_in": "r²SCAN+rVV10", "starting_structure": "a calculated one from the Alexandria database"}, "values": {"static_permittivity": 6.05, "electronic_permittivity": 2.43, "ionic_permittivity": 3.62, "refractive_index": 1.56, "principal_refractive_indices": [1.533, 1.571, 1.573], "birefringence": 0.04, "reflectance_below_the_gap": 0.048, "electronic_polarisability_Å3_per_formula_unit": 17.6, "static_permittivity_tensor": [[5.81, 0, 0.88], [0, 7.66, 0], [0.88, 0, 4.69]], "electronic_permittivity_tensor": [[2.47, 0, -0.02], [0, 2.47, 0], [-0.02, 0, 2.35]], "born_charges_e": [{"site": "Mg1", "mean": 1.82, "tensor": [[1.94, -0.01, 0.13], [-0.01, 1.92, 0.26], [0.1, 0.17, 1.59]]}, {"site": "Mg2", "mean": 1.99, "tensor": [[2.15, -0.06, -0.03], [-0.07, 2.19, 0.03], [-0.2, 0.34, 1.64]]}, {"site": "Mg3", "mean": 1.82, "tensor": [[1.94, 0, 0.13], [0, 1.92, 0.26], [0.1, 0.17, 1.59]]}, {"site": "Si1", "mean": 3.29, "tensor": [[3.47, 0.04, -0.03], [-0.06, 3.37, 0.01], [-0.01, 0.04, 3.01]]}, {"site": "Si2", "mean": 3.27, "tensor": [[3.49, 0.03, 0], [-0.07, 3.41, 0.05], [0.02, 0.1, 2.91]]}, {"site": "Si3", "mean": 3.28, "tensor": [[3.43, -0.03, -0.01], [0.07, 3.42, -0.03], [-0.03, -0.07, 3.01]]}, {"site": "Si4", "mean": 3.27, "tensor": [[3.53, -0.04, -0.02], [0.06, 3.36, -0.02], [0.04, -0.07, 2.91]]}, {"site": "O1", "mean": -1.69, "tensor": [[-2.42, -0.79, 0.01], [-0.81, -1.44, 0.02], [0.03, 0, -1.2]]}, {"site": "O2", "mean": -1.7, "tensor": [[-2.43, -0.79, -0.02], [-0.82, -1.44, 0.01], [-0.05, 0.01, -1.24]]}, {"site": "O3", "mean": -1.66, "tensor": [[-1.51, 0, -0.01], [0.03, -1.52, 0.08], [0.05, -0.01, -1.96]]}, {"site": "O4", "mean": -1.66, "tensor": [[-1.52, -0.03, -0.04], [0, -1.51, -0.05], [-0.03, 0.04, -1.95]]}, {"site": "O5", "mean": -1.71, "tensor": [[-1.0, 0, 0.02], [0, -2.8, -0.01], [0.02, -0.01, -1.32]]}, {"site": "O6", "mean": -0.95, "tensor": [[-1.11, -0.02, -0.05], [-0.01, -1.07, 0.1], [-0.03, 0.06, -0.66]]}, {"site": "O7", "mean": -0.95, "tensor": [[-1.11, -0.02, -0.05], [-0.01, -1.07, 0.1], [-0.03, 0.06, -0.66]]}, {"site": "O8", "mean": -1.71, "tensor": [[-1.0, -0.01, 0.02], [0.01, -2.8, -0.01], [0.02, 0.01, -1.32]]}, {"site": "O9", "mean": -1.66, "tensor": [[-1.51, 0.03, -0.04], [0, -1.51, 0.05], [-0.03, -0.03, -1.95]]}, {"site": "O10", "mean": -1.66, "tensor": [[-1.51, 0.01, -0.01], [-0.03, -1.52, -0.08], [0.04, 0, -1.96]]}, {"site": "O11", "mean": -1.69, "tensor": [[-2.43, 0.79, 0.02], [0.82, -1.45, 0.01], [0.04, 0.01, -1.21]]}, {"site": "O12", "mean": -1.7, "tensor": [[-2.41, 0.79, -0.02], [0.81, -1.44, -0.03], [-0.05, -0.02, -1.24]]}], "infrared_active_frequencies_cm-1": [16, 36, 55, 96, 96, 99, 102, 103, 108, 111, 114, 150, 153, 161, 167, 179, 179, 187, 199, 204, 204, 207, 208, 250, 251, 257, 257, 258, 261, 263, 264, 287, 339, 342, 345, 346, 350, 352, 354, 362, 363, 366, 373, 377, 394, 397, 399, 399, 425, 428, 430, 437, 443, 444, 444, 447, 450, 467, 470, 471, 479, 481, 497, 498, 520, 520, 542, 542, 550, 555, 570, 570, 631, 631, 674, 674, 675, 688, 713, 713, 735, 735, 784, 784, 788, 788, 791, 791, 799, 799, 891, 891, 905, 907, 929, 1028, 1028, 1030, 1030, 1033, 1033, 1034, 1034, 1041, 1048, 1048, 1102, 1102, 1102, 1103], "permittivity_that_each_adds": [0.0, 0.0, 0.0, 0.0, 0.0, 0.0, 0.04, 0.0, 0.0, 0.0, 0.0, 0.35, 0.16, 0.22, 0.7, 0.0, 0.0, 0.0, 0.0, 0.0, 0.0, 0.02, 0.07, 0.08, 0.14, 0.0, 0.0, 0.02, 0.0, 0.06, 0.01, 0.0, 0.0, 0.01, 0.0, 0.01, 0.0, 0.0, 0.08, 0.01, 0.03, 0.0, 0.0, 0.0, 0.02, 0.02, 0.0, 0.01, 0.11, 0.0, 0.0, 0.22, 0.01, 0.03, 0.01, 0.0, 0.11, 0.01, 0.0, 0.0, 0.17, 0.08, 0.0, 0.0, 0.0, 0.0, 0.08, 0.01, 0.01, 0.03, 0.0, 0.0, 0.0, 0.0, 0.0, 0.04, 0.0, 0.0, 0.05, 0.02, 0.0, 0.0, 0.0, 0.0, 0.0, 0.0, 0.0, 0.0, 0.0, 0.0, 0.0, 0.0, 0.01, 0.0, 0.17, 0.12, 0.01, 0.04, 0.0, 0.0, 0.13, 0.01, 0.04, 0.0, 0.0, 0.0, 0.0, 0.0, 0.0, 0.0], "other_optical_frequencies_cm-1": [292], "highest_polar_longitudinal_frequency_cm-1": 1166}, "ground_state": {"method": "r²SCAN+rVV10", "program": "dft", "energy_above_hull_meV_per_atom": 118, "magnetic_order": "none"}, "notes_on_the_results": {"notes": ["Light that passes straight through the layers has indices of 1.570 and 1.573, which differ by 0.003.", "For a field straight across the layers the static permittivity is 4.69. Of the 3.62 that the ions add to the mean permittivity, 0.70 comes from the vibration at 167 cm⁻¹ (kinetic energy 53% O and 45% Mg) and 0.35 from that at 150 cm⁻¹ (69% Mg, 19% O and 12% Si). The polar vibrations' mean frequency, weighted by what each adds and taken over inverse squares, is 227 cm⁻¹. That leaves out those under 150 cm⁻¹, which together add only 0.04.", "The lowest optical vibration's kinetic energy is 51% O, 29% Si and 20% Mg, and the highest one's 92% O.", "The lowest frequency is too near zero to tell whether the crystal would distort, since for such a vibration a real one under 20 cm⁻¹ can't be told from an imaginary one.", "The remaining notes are on the crystal's structure and ground state.", "Another structure of this formula, one from the Materials Project in space group P-1, lies 7 meV per atom below the crystal."]}, "run_times": {"this_property": ["r²SCAN+rVV10 finite-difference Γ-point phonons with their ground state (38 atoms, 24 k-points): 13 min on 16 vCPUs (AMD EPYC).", "r²SCAN DFPT permittivity and Born charges with their ground state (38 atoms, 24 k-points, further k-points of its own for the field's response): 60 s on 16 vCPUs (AMD EPYC).", "Together these used 3.6 vCPU-hours."]}}